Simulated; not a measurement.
{"series": "A free film of tetragonal (P4₂/nmc) ZrO2 with (001) faces, 6 layers of cations thick, at its crystal's own lattice, with n × (HCl taken up) on each face of the cell", "what_changes": "the number n", "about": "These values are gathered from the members' own records, and the series may have further members that aren't given here. A pair of members is compared in the methods that have both. The methods disagree on it if two put it in opposite orders, each by more than any stated margin, and it's otherwise too close to tell if one is within that margin. Signs are counted likewise. A percentage is null where the mean size is within the margin. Agreement between methods doesn't show that they're right.", "quantities": [{"quantity": "the film's energy over the compound's usual crystal, against free HCl at 0 K, in meV per cation", "methods_and_checks": ["Single points, in VASP unless another code is named, on r²SCAN+rVV10 structures that the learned potential PET-MAD searched, at 0 K with static nuclei. One-shot HSE06 is HSE06's energy and levels on r²SCAN+rVV10's orbitals, without self-consistency. It hasn't been checked against measurements. A search with twice the effort, from another seed, found a lower form, by over 0.02 J/m², in 3 of 34 films with an ending or moved ions that keep their phase. The largest gain was 0.09 J/m², or 8% of their mean surface energy. The records give the forms so found, but a film with no such start may have missed as much."], "members": [{"member": "n = 1", "note": "It has left its phase, as it was cut, and its middle fits the monoclinic (P2₁/c) crystal. The bare film that its change counts from is only metastable, 0.03 J/m² over one that has left the phase, in r²SCAN+rVV10.", "r²SCAN+rVV10": 201.9, "r²SCAN": 176.8, "PBEsol": 143.1, "LDA": 118.8, "one-shot HSE06": 159.8, "HSE06": 159.2}, {"member": "n = 2", "note": "A film that we count as having left this phase is 0.02 J/m² lower in r²SCAN+rVV10. The bare film that its change counts from is only metastable, 0.03 J/m² over one that has left the phase, in r²SCAN+rVV10.", "r²SCAN+rVV10": 10.2, "r²SCAN": 36.6, "PBEsol": 24.9, "LDA": -76.5, "one-shot HSE06": 74.2, "HSE06": 71.7}], "agreement": {"margin": 3.0, "all methods": {"on_each_member's_sign": {"agree": 1, "disagree": 1}, "on_each_pair's_order": {"agree": 1, "disagree": 0}}, "r²SCAN against r²SCAN+rVV10": {"on_each_member's_sign": {"agree": 2, "disagree": 0}, "on_each_pair's_order": {"agree": 1, "disagree": 0}, "mean_difference": 0.65, "mean_absolute_difference_as_percent_of_the_mean_size": 24.3, "mean_absolute_difference_in_changes_between_members_as_percent_of_their_mean_size": 26.9}, "PBEsol against r²SCAN+rVV10": {"on_each_member's_sign": {"agree": 2, "disagree": 0}, "on_each_pair's_order": {"agree": 1, "disagree": 0}, "mean_difference": -22.1, "mean_absolute_difference_as_percent_of_the_mean_size": 34.7, "mean_absolute_difference_in_changes_between_members_as_percent_of_their_mean_size": 38.3}, "LDA against r²SCAN+rVV10": {"on_each_member's_sign": {"agree": 1, "disagree": 1}, "on_each_pair's_order": {"agree": 1, "disagree": 0}, "mean_difference": -84.9, "mean_absolute_difference_as_percent_of_the_mean_size": 80.1, "mean_absolute_difference_in_changes_between_members_as_percent_of_their_mean_size": 1.9}, "one-shot HSE06 against r²SCAN+rVV10": {"on_each_member's_sign": {"agree": 2, "disagree": 0}, "on_each_pair's_order": {"agree": 1, "disagree": 0}, "mean_difference": 11.0, "mean_absolute_difference_as_percent_of_the_mean_size": 50.0, "mean_absolute_difference_in_changes_between_members_as_percent_of_their_mean_size": 55.3}, "HSE06 against r²SCAN+rVV10": {"on_each_member's_sign": {"agree": 2, "disagree": 0}, "on_each_pair's_order": {"agree": 1, "disagree": 0}, "mean_difference": 9.4, "mean_absolute_difference_as_percent_of_the_mean_size": 49.1, "mean_absolute_difference_in_changes_between_members_as_percent_of_their_mean_size": 54.4}}}, {"quantity": "the film's gap, in eV", "methods_and_checks": ["Single points, in VASP unless another code is named, on r²SCAN+rVV10 structures that the learned potential PET-MAD searched, at 0 K with static nuclei. One-shot HSE06 is HSE06's energy and levels on r²SCAN+rVV10's orbitals, without self-consistency. The crystals' ionisation energies in HSE06, one-shot or self-consistent, against 9 from photoemission on oxides and GaN: 7% off on average (our mark is 10%), and 3 are too large in size; the changes between them are 71% off (mark 50%), and 24 of 27 go the right way. This missed our marks. A search with twice the effort, from another seed, found a lower form, by over 0.02 J/m², in 3 of 34 films with an ending or moved ions that keep their phase. The largest gain was 0.09 J/m², or 8% of their mean surface energy. The records give the forms so found, but a film with no such start may have missed as much. With hydrogen on the faces, the levels depend on which of several nearly tied arrangements is lowest. In 33 of our first 94 watered films with several forms, those within 0.1 eV of each other differed by over 0.5 eV in the vacuum's step, and by up to 1.9 eV, or 30% of an ionisation energy. One-shot gaps are wider than self-consistent ones by 10% in TiO2, 32% in CeO2, and within 5% of them in our other compounds that had both."], "members": [{"member": "n = 1", "note": "It has left its phase, as it was cut, and its middle fits the monoclinic (P2₁/c) crystal. The bare film that its change counts from is only metastable, 0.03 J/m² over one that has left the phase, in r²SCAN+rVV10.", "r²SCAN+rVV10": 3.81, "one-shot HSE06": 4.95, "HSE06": 4.83}, {"member": "n = 2", "note": "A film that we count as having left this phase is 0.02 J/m² lower in r²SCAN+rVV10. The bare film that its change counts from is only metastable, 0.03 J/m² over one that has left the phase, in r²SCAN+rVV10.", "r²SCAN+rVV10": 3.58, "one-shot HSE06": 4.73, "HSE06": 4.55}], "agreement": {"margin": 0.05, "all methods": {"on_each_member's_sign": {"agree": 2, "disagree": 0}, "on_each_pair's_order": {"agree": 1, "disagree": 0}}, "one-shot HSE06 against r²SCAN+rVV10": {"on_each_member's_sign": {"agree": 2, "disagree": 0}, "on_each_pair's_order": {"agree": 1, "disagree": 0}, "mean_difference": 1.15, "mean_absolute_difference_as_percent_of_the_mean_size": 31.0, "mean_absolute_difference_in_changes_between_members_as_percent_of_their_mean_size": 4.3}, "HSE06 against r²SCAN+rVV10": {"on_each_member's_sign": {"agree": 2, "disagree": 0}, "on_each_pair's_order": {"agree": 1, "disagree": 0}, "mean_difference": 0.995, "mean_absolute_difference_as_percent_of_the_mean_size": 26.9, "mean_absolute_difference_in_changes_between_members_as_percent_of_their_mean_size": 21.7}}}, {"quantity": "the energy of the change from the bare film, against free HCl at 0 K, in eV for each (HCl taken up)", "methods_and_checks": ["Single points, in VASP unless another code is named, on r²SCAN+rVV10 structures that the learned potential PET-MAD searched, at 0 K with static nuclei. One-shot HSE06 is HSE06's energy and levels on r²SCAN+rVV10's orbitals, without self-consistency. It hasn't been checked against measurements. A search with twice the effort, from another seed, found a lower form, by over 0.02 J/m², in 3 of 34 films with an ending or moved ions that keep their phase. The largest gain was 0.09 J/m², or 8% of their mean surface energy. The records give the forms so found, but a film with no such start may have missed as much."], "members": [{"member": "n = 1", "note": "It has left its phase, as it was cut, and its middle fits the monoclinic (P2₁/c) crystal. The bare film that its change counts from is only metastable, 0.03 J/m² over one that has left the phase, in r²SCAN+rVV10.", "r²SCAN+rVV10": -1.814, "r²SCAN": -1.651, "PBEsol": -1.797, "LDA": -2.3, "one-shot HSE06": -1.668, "HSE06": -1.67}, {"member": "n = 2", "note": "A film that we count as having left this phase is 0.02 J/m² lower in r²SCAN+rVV10. The bare film that its change counts from is only metastable, 0.03 J/m² over one that has left the phase, in r²SCAN+rVV10.", "r²SCAN+rVV10": -1.482, "r²SCAN": -1.246, "PBEsol": -1.253, "LDA": -1.736, "one-shot HSE06": -1.091, "HSE06": -1.098}], "agreement": {"margin": 0.03, "all methods": {"on_each_member's_sign": {"agree": 2, "disagree": 0}, "on_each_pair's_order": {"agree": 1, "disagree": 0}}, "r²SCAN against r²SCAN+rVV10": {"on_each_member's_sign": {"agree": 2, "disagree": 0}, "on_each_pair's_order": {"agree": 1, "disagree": 0}, "mean_difference": 0.2, "mean_absolute_difference_as_percent_of_the_mean_size": 12.1, "mean_absolute_difference_in_changes_between_members_as_percent_of_their_mean_size": 22.0}, "PBEsol against r²SCAN+rVV10": {"on_each_member's_sign": {"agree": 2, "disagree": 0}, "on_each_pair's_order": {"agree": 1, "disagree": 0}, "mean_difference": 0.123, "mean_absolute_difference_as_percent_of_the_mean_size": 7.5, "mean_absolute_difference_in_changes_between_members_as_percent_of_their_mean_size": 63.9}, "LDA against r²SCAN+rVV10": {"on_each_member's_sign": {"agree": 2, "disagree": 0}, "on_each_pair's_order": {"agree": 1, "disagree": 0}, "mean_difference": -0.37, "mean_absolute_difference_as_percent_of_the_mean_size": 22.5, "mean_absolute_difference_in_changes_between_members_as_percent_of_their_mean_size": 69.9}, "one-shot HSE06 against r²SCAN+rVV10": {"on_each_member's_sign": {"agree": 2, "disagree": 0}, "on_each_pair's_order": {"agree": 1, "disagree": 0}, "mean_difference": 0.269, "mean_absolute_difference_as_percent_of_the_mean_size": 16.3, "mean_absolute_difference_in_changes_between_members_as_percent_of_their_mean_size": 73.8}, "HSE06 against r²SCAN+rVV10": {"on_each_member's_sign": {"agree": 2, "disagree": 0}, "on_each_pair's_order": {"agree": 1, "disagree": 0}, "mean_difference": 0.264, "mean_absolute_difference_as_percent_of_the_mean_size": 16.0, "mean_absolute_difference_in_changes_between_members_as_percent_of_their_mean_size": 72.3}}}]}